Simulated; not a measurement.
{"formula": "ZnMnTi(PO4)3", "space_group": "Cc", "property": "orbital make-up of the electronic states", "method": {"name": "r²SCAN+U (U = 1.7 eV on Mn and 1.4 eV on Ti), with Löwdin's projections of the states", "program": "our DFT code", "known_error": "In our tests on eleven compounds of Cr to Ni, VASP's U, which acts on other orbitals than our DFT code's, gave the d states 1 to 9 points more of the valence edge, in one made the lowest empty state another band's, and moved the d states' centre up by up to 0.4 eV and the anion's p down by up to 0.6 in the five where those were compared, while another choice of orbitals often changes a share by 10 to 60% of itself."}, "notes": ["Our DFT code projects the states on free atoms' orbitals, made orthogonal by Löwdin's method, and our own script averages over energy, so counts and shares are approximate.", "A shell's centre is the mean energy of the middle 80% of its filled states, over all its element's atoms, and its marks are the means around their 10% and 90% points. Its count includes its share of the bonds, so a formally empty shell has one too.", "What a shell has below the lowest energy that is counted, as in the 2s bands of N, O and F, is left out, so its count can be short.", "In our tests against measurement (in arXiv:1505.05245 and arXiv:2007.11150), r²SCAN put the d states of Zn and Cd 1.6 to 3.2 eV too high.", "Energies are from the valence-band top, and states are counted down to −12 eV, or −17 for Zn 3d. A shell may have gaps between its marks, so its centre is a mean and needn't be a level. Weight in a distant band can pull a mark far out, and the centre too.", "The U lowers the filled states of the shell that it acts on and raises the empty ones, so these figures depend on its size.", "The shares of the highest filled and the lowest empty state are means over any states that are degenerate with them. Those within 0.3 eV can differ, since a flatter band nearby can outweigh that state.", "The rest of the states lies in shells that aren't named, such as most elements' outer s, or in no orbital, as between the atoms. Most metals' empty p shells aren't projected on, so their neighbours' counts and shares take in part of that weight.", "The remaining notes are on the crystal's structure and ground state.", "In our tests on oxides, the gap in r²SCAN with a U missed measured ones by 0.5 eV on average, and was about as often too wide as too narrow.", "r²SCAN+U can choose the wrong magnetic order, or give one to a crystal that really has none.", "With a U, an order of the d orbitals can distort a crystal far more than it really does."], "caution": "The crystal's structure or ground state is in some doubt; see the notes after the results.", "values": {"filled_shells": {"Zn 3d": {"electrons_per_atom": 10.0, "centre_eV": -5.5, "lower_mark_eV": -6.7, "upper_mark_eV": -3.9}, "Mn 3d": {"electrons_per_atom": 4.8, "centre_eV": -3.86, "lower_mark_eV": -7.0, "upper_mark_eV": -0.9}, "Ti 3d": {"electrons_per_atom": 1.9, "centre_eV": -5.12, "lower_mark_eV": -8.4, "upper_mark_eV": -2.3}, "P 3p": {"electrons_per_atom": 1.0, "centre_eV": -6.3, "lower_mark_eV": -7.7, "upper_mark_eV": -3.4}, "O 2p": {"electrons_per_atom": 5.1, "centre_eV": -4.09, "lower_mark_eV": -7.8, "upper_mark_eV": -1.6}}, "shares_within_0.3_eV_of_the_valence_band_top_percent": {"O 2p": 49, "Mn 3d": 43, "P 3p": 1, "the rest": 6}, "shares_within_0.3_eV_of_the_conduction_band_bottom_percent": {"Mn 3d": 60, "O 2p": 28, "P 3p": 2, "Ti 3d": 1, "the rest": 10}, "shares_of_the_highest_filled_state_percent": {"O 2p": 50, "Mn 3d": 43, "P 3p": 1, "the rest": 6}, "shares_of_the_lowest_empty_state_percent": {"Mn 3d": 61, "O 2p": 24, "P 3p": 2, "Ti 3d": 1, "the rest": 11}, "other_spins_edge_below_the_valence_band_top_eV": 1.01, "other_spins_edge_above_the_conduction_band_bottom_eV": 0.98, "top_and_bottom_have_opposite_spins": false}, "structure": {"cell": {"a": 14.432, "b": 8.515, "c": 8.566, "beta": 124.59}, "sites": [["Zn", "4a", 0, 0.246, 0], ["Mn", "4a", 0.1405, 0.2543, 0.8564], ["Ti", "4a", 0.353, 0.2483, 0.6438], ["P", "4a", 0.0976, 0.3998, 0.4505], ["P", "4a", 0.2447, 0.041, 0.2562], ["P", "4a", 0.3948, 0.3976, 0.0425], ["O", "4a", 0.0118, 0.325, 0.2536], ["O", "4a", 0.0811, 0.3507, 0.5998], ["O", "4a", 0.0814, 0.4192, 0.9315], ["O", "4a", 0.1517, 0.1439, 0.1003], ["O", "4a", 0.1947, 0.0631, 0.8332], ["O", "4a", 0.2135, 0.3492, 0.4978], ["O", "4a", 0.2827, 0.3543, 0.0057], ["O", "4a", 0.303, 0.0622, 0.6868], ["O", "4a", 0.3399, 0.146, 0.4148], ["O", "4a", 0.4021, 0.3436, 0.8778], ["O", "4a", 0.4128, 0.4218, 0.5545], ["O", "4a", 0.4846, 0.326, 0.2368]], "relaxed_in": "r²SCAN+U (U = 1.7 eV on Mn and 1.4 eV on Ti)", "starting_structure": "a calculated one from the Materials Project"}, "ground_state": {"method": "r²SCAN+U", "program": "our DFT code", "energy_above_hull_meV_per_atom": 31, "magnetic_order": "ferromagnetic"}, "notes_on_the_results": {"notes": ["The remaining notes are on the crystal's structure and ground state.", "The crystal's relaxation began in space group R3c with 36 atoms in the primitive cell, and didn't keep that symmetry.", "The gap depends on the magnetic order: on the k-points of the final runs in r²SCAN+U, an order with opposed spins at +4.3 meV per Mn has a gap about 0.4 eV wider than the given order's.", "The electrons with a U may settle in several states, and this is the lowest that a search found in this cell."]}, "run_times": {"this_property": ["Our DFT code, r²SCAN+U single point with density of states (36 atoms, 4×4×4 k-mesh, 8×8×8 k-mesh for the density of states, spin-polarised): 8.9 min on 16 vCPUs (AMD EPYC)."]}}